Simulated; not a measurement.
{"formula": "Ba4Pt3O9", "space_group": "P1", "property": "orbital make-up of the electronic states", "method": {"name": "r²SCAN, with Löwdin's projections of the states", "program": "our DFT code", "known_error": "In our tests on 61 crystals, our DFT code and VASP agreed within 0.05 eV on a centre and 1 point on a share nine times in ten, but another choice of orbitals often changes a share by 10 to 60% of itself, and typically moves a centre by 0.1 eV, or by 0.3 for an early metal's d and 0.7 for a metal's p."}, "notes": ["Our DFT code projects the states on free atoms' orbitals, made orthogonal by Löwdin's method, and our own script averages over energy, so counts and shares are approximate.", "A shell's centre is the mean energy of the middle 80% of its filled states, over all its element's atoms, and its marks are the means around their 10% and 90% points. Its count includes its share of the bonds, so a formally empty shell has one too.", "What a shell has below the lowest energy that is counted, as in the 2s bands of N, O and F, is left out, so its count can be short.", "Energies are from the valence-band top, and states are counted down to −12 eV, or −17 for Ba 5p. A shell may have gaps between its marks, so its centre is a mean and needn't be a level. Weight in a distant band can pull a mark far out, and the centre too.", "The shares of the highest filled and the lowest empty state are means over any states that are degenerate with them. Those within 0.3 eV can differ, since a flatter band nearby can outweigh that state.", "The rest of the states lies in shells that aren't named, such as most elements' outer s, or in no orbital, as between the atoms. Most metals' empty p shells aren't projected on, so their neighbours' counts and shares take in part of that weight.", "The empty d shell of Ba is projected on for the shares, and not for the counts.", "The d shell of Ba is wide enough to take in part of the neighbours' states, so its weight in the filled states can be too high.", "These states are calculated without spin–orbit coupling, which would split Ba 5p and Pt 5d.", "The remaining notes are on the crystal's structure and ground state.", "In our tests on compounds of Rh, Ir, Pd, Pt or Au with oxygen or a halogen, the gap in r²SCAN was typically 30 to 50% narrower than HSE06's, which may itself be too wide."], "structure": {"cell": {"a": 8.625, "b": 10.062, "c": 10.114, "alpha": 119.44, "beta": 90.03, "gamma": 90.05}, "sites": [["Ba", "1a", 0, 0, 0], ["Ba", "1a", 0.0003, 0.3587, 0.705], ["Ba", "1a", 0.006, 0.7058, 0.3456], ["Ba", "1a", 0.2496, 0.6862, 0.6761], ["Ba", "1a", 0.2521, 0.0129, 0.3415], ["Ba", "1a", 0.2564, 0.3415, 0.0135], ["Ba", "1a", 0.5007, 0.0079, 0.0282], ["Ba", "1a", 0.5036, 0.6773, 0.3383], ["Ba", "1a", 0.5048, 0.3824, 0.6806], ["Ba", "1a", 0.7521, 0.0374, 0.3664], ["Ba", "1a", 0.7526, 0.6886, 0.6647], ["Ba", "1a", 0.7549, 0.3225, 0.0172], ["Pt", "1a", 0.0909, 0.6788, 0.003], ["Pt", "1a", 0.172, 0.0162, 0.6704], ["Pt", "1a", 0.3327, 0.3379, 0.3362], ["Pt", "1a", 0.4133, 0.6797, 0.0039], ["Pt", "1a", 0.5103, 0.0922, 0.7504], ["Pt", "1a", 0.6562, 0.34, 0.3395], ["Pt", "1a", 0.7518, 0.6815, 0.084], ["Pt", "1a", 0.8486, 0.0175, 0.6725], ["Pt", "1a", 0.9945, 0.4174, 0.4133], ["O", "1a", 0.0092, 0.8675, 0.6677], ["O", "1a", 0.0095, 0.0331, 0.53], ["O", "1a", 0.0118, 0.1699, 0.8375], ["O", "1a", 0.1759, 0.4795, 0.326], ["O", "1a", 0.1798, 0.3459, 0.4903], ["O", "1a", 0.2197, 0.1638, 0.1708], ["O", "1a", 0.2509, 0.8271, 0.0068], ["O", "1a", 0.2527, 0.5301, 0.8586], ["O", "1a", 0.2538, 0.6741, 0.1567], ["O", "1a", 0.2846, 0.8511, 0.4972], ["O", "1a", 0.3269, 0.0077, 0.8136], ["O", "1a", 0.327, 0.1707, 0.6794], ["O", "1a", 0.4942, 0.1979, 0.3554], ["O", "1a", 0.4948, 0.5036, 0.4872], ["O", "1a", 0.4963, 0.3361, 0.188], ["O", "1a", 0.5272, 0.69, 0.8354], ["O", "1a", 0.5644, 0.828, 0.1615], ["O", "1a", 0.5699, 0.5312, 0.0076], ["O", "1a", 0.6947, 0.0091, 0.8182], ["O", "1a", 0.6963, 0.178, 0.6872], ["O", "1a", 0.7307, 0.8528, 0.4996], ["O", "1a", 0.774, 0.1623, 0.1764], ["O", "1a", 0.8071, 0.3567, 0.5009], ["O", "1a", 0.8112, 0.4866, 0.3331], ["O", "1a", 0.9348, 0.5326, 0.0115], ["O", "1a", 0.9387, 0.8311, 0.155], ["O", "1a", 0.9765, 0.6792, 0.831]], "relaxed_in": "r²SCAN", "starting_structure": "a calculated one from the Materials Project"}, "values": {"filled_shells": {"Ba 5p": {"electrons_per_atom": 5.9, "centre_eV": -11.92, "lower_mark_eV": -12.4, "upper_mark_eV": -10.5}, "Pt 5d": {"electrons_per_atom": 7.9, "centre_eV": -3.43, "lower_mark_eV": -6.5, "upper_mark_eV": -0.6}, "O 2p": {"electrons_per_atom": 5.0, "centre_eV": -3.42, "lower_mark_eV": -6.3, "upper_mark_eV": -0.9}}, "shares_within_0.3_eV_of_the_valence_band_top_percent": {"Pt 5d": 48, "O 2p": 47, "Ba 5d": 3, "the rest": 2}, "shares_within_0.3_eV_of_the_conduction_band_bottom_percent": {"Pt 5d": 46, "O 2p": 35, "Ba 5d": 9, "the rest": 11}, "shares_of_the_highest_filled_state_percent": {"O 2p": 48, "Pt 5d": 48, "Ba 5d": 2, "the rest": 2}, "shares_of_the_lowest_empty_state_percent": {"Pt 5d": 47, "O 2p": 33, "Ba 5d": 12, "the rest": 9}}, "ground_state": {"method": "r²SCAN", "program": "our DFT code", "energy_above_hull_meV_per_atom": 0, "magnetic_order": "none"}, "notes_on_the_results": {"notes": ["The highest energy at which Ba 5p holds most of the states is −11.38 eV, and the next band begins 3.95 eV above that."]}, "run_times": {"this_property": ["Our DFT code, r²SCAN single point with density of states, 2 runs (48 atoms, 3×3×3 k-mesh, 7×7×7 k-mesh for the density of states): 21 to 24 min each on 16 vCPUs (AMD EPYC).", "Of these, the runs added for the analysis of the shells (methods run: r²SCAN) used 5.6 vCPU-hours.", "Of these, the runs added for the analysis of the band edges (methods run: r²SCAN) used 6.4 vCPU-hours.", "A calculation may also rest on runs that weren't added for it."]}}